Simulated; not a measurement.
{"formula": "Ca3La2Y2", "space_group": "Cmmm", "property": "orbital make-up of the electronic states", "method": {"name": "r²SCAN, with Löwdin's projections of the states", "program": "our DFT code", "known_error": "In our tests on 61 crystals, our DFT code and VASP agreed within 0.05 eV on a centre and 1 point on a share nine times in ten, but another choice of orbitals often changes a share by 10 to 60% of itself, and typically moves a centre by 0.1 eV, or by 0.3 for an early metal's d and 0.7 for a metal's p."}, "notes": ["Our DFT code projects the states on free atoms' orbitals, made orthogonal by Löwdin's method, and our own script averages over energy, so counts and shares are approximate.", "A shell's centre is the mean energy of the middle 80% of its filled states, over all its element's atoms, and its marks are the means around their 10% and 90% points. Its count includes its share of the bonds, so a formally empty shell has one too.", "Energies are from the Fermi level, and states are counted down to −12 eV, or −17 for La 5d and Y 4d. A shell may have gaps between its marks, so its centre is a mean and needn't be a level. Weight in a distant band can pull a mark far out, and the centre too.", "Densities of states are of both spins, and are converged to about 5%, except beside narrow peaks and in dips. Those at the Fermi level are averaged over about 0.1 eV, so beside a steep edge they take in its tail.", "The rest of the states lies in shells that aren't named, such as most elements' outer s, or in no orbital, as between the atoms. Most metals' empty p shells aren't projected on, so their neighbours' counts and shares take in part of that weight.", "The empty d shell of Ca is projected on for the shares, and not for the counts.", "The d shells of Ca, La and Y are wide enough to take in part of the neighbours' states, so their weight in the filled states and at the Fermi level can be too high.", "The f shell of La is empty in the free atom, so its count is mixed in from other states, and its weight in the filled states and at the Fermi level depends much on the projection."], "caution": "The crystal's structure or ground state is in some doubt; see the notes after the results.", "values": {"filled_shells": {"La 5d": {"electrons_per_atom": 2.6, "centre_eV": -0.87, "lower_mark_eV": -1.9, "upper_mark_eV": -0.2}, "La 4f": {"electrons_per_atom": 0.1, "centre_eV": -0.53, "lower_mark_eV": -1.3, "upper_mark_eV": -0.1}, "Y 4d": {"electrons_per_atom": 1.9, "centre_eV": -0.69, "lower_mark_eV": -1.6, "upper_mark_eV": -0.2}}, "states_at_the_fermi_level_per_eV_per_atom": 1.27, "mean_states_per_eV_per_atom_in_ranges_from_the_fermi_level": {"−1.5 to 0 eV": 1.19, "−0.3 to 0 eV": 1.32, "0 to 0.3 eV": 1.17, "0 to 1.5 eV": 1.54}, "shares_at_the_fermi_level_percent": {"La 5d": 27, "Ca 3d": 26, "Y 4d": 25, "La 4f": 2, "the rest": 19}, "states_at_the_fermi_level_per_eV_per_atom_of_its_element": {"Ca 3d": 0.76, "La 5d": 1.21, "La 4f": 0.1, "Y 4d": 1.13}}, "structure": {"cell": {"a": 5.776, "b": 25.386, "c": 3.702}, "sites": [["Ca", "2a", 0, 0, 0], ["Ca", "4j", 0, 0.4223, 0.5], ["La", "4j", 0, 0.2809, 0.5], ["Y", "4i", 0, 0.1522, 0]], "relaxed_in": "r²SCAN", "starting_structure": "a calculated one from the Alexandria database"}, "ground_state": {"method": "r²SCAN", "program": "our DFT code", "energy_above_hull_meV_per_atom": 63, "magnetic_order": "ferrimagnetic", "kind_of_order_is_decided_in_this_method": false}, "notes_on_the_results": {"notes": ["Within 1.5 eV of the Fermi level the density of states, per eV and atom and averaged over about 0.1 eV, is highest (2.04) at the upper end of that range. Within 1.5 eV of the Fermi level it is lowest (0.68) at the lower end of that range.", "The remaining notes are on the crystal's structure and ground state.", "The magnetic order is undecided, since a rougher run with opposed spins, which are slight within the atomic spheres, ended near or below parallel spins and wasn't followed up. DFT often gives a metal weak moments that the real one lacks, so this one's may not be real.", "In its magnetic order, a distortion shifts atoms by up to 0.03 Å, which is averaged out in the structure that is given."]}, "run_times": {"this_property": ["Our DFT code, r²SCAN single point with density of states, 2 runs (28 atoms, 4×4×4 k-mesh, 8×8×8 k-mesh for the density of states, spin-polarised): 16 to 31 min each on 16 vCPUs.", "Our DFT code, r²SCAN single point with density of states, 4 runs (28 atoms, 294 k-points, 8×8×8 k-mesh for the density of states, spin-polarised): 42 to 58 min each on 32 vCPUs (Intel Xeon), summing to 3.2 h.", "Our DFT code, r²SCAN single point with density of states, with its SCF unconverged, 4 runs (28 atoms, 294 k-points, 8×8×8 k-mesh for the density of states, spin-polarised): 16 to 47 min each on 32 vCPUs, summing to 2.3 h.", "Our DFT code, r²SCAN single point with density of states, out of memory, 4 runs (28 atoms, 294 k-points, 8×8×8 k-mesh for the density of states, spin-polarised): 4 to 7 s each on 32 vCPUs, summing to 22 s.", "Together these used 190 vCPU-hours.", "Of these, the runs added for the analysis of the shells (methods run: r²SCAN) used 97 vCPU-hours.", "Of these, the runs added for the analysis of the Fermi level (methods run: r²SCAN) used 94 vCPU-hours.", "A calculation may also rest on runs that weren't added for it."]}}